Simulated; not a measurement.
{"formula": "K2Tl(CO3)2", "space_group": "C2/m", "property": "plasma frequency and Fermi velocity", "method": {"name": "r²SCAN", "program": "The DFT code and BoltzTraP2 26.3.1", "known_error": "In our tests on 28 metals, its plasma frequencies missed the measured ones by 13% in the median and were mostly too high, most of all in the magnets Fe and FeSn, at 1.7 and 2.6 times the measured."}, "notes": ["BoltzTraP2 interpolated the bands from 974 irreducible k-points. The sums over the Fermi surface are at 300 K, without spin–orbit coupling. The plasma frequency is Drude's, unscreened. All electrons are taken to have one mean free path λ, which isn't calculated. Correlations that make electrons heavier are left out."], "caution": "Some of these results are doubtful; see the notes after them.", "structure": {"cell": {"a": 9.754, "b": 5.394, "c": 6.789, "beta": 115.93}, "sites": [["K", "4i", 0.1929, 0, 0.6721], ["Tl", "2a", 0, 0, 0], ["C", "4i", 0.4589, 0, 0.2382], ["O", "4i", 0.3152, 0, 0.1427], ["O", "8j", 0.0385, 0.2953, 0.2909]], "relaxed_in": "r²SCAN", "starting_structure": "a calculated one from the Alexandria database"}, "values": {"plasma_frequency_eV": 2.2, "rms_fermi_velocity_1e5_m_per_s": 5.68, "resistivity_times_mean_free_path_1e-16_ohm_m2": 57.3, "lowest_plasma_frequency_eV": 0.24, "highest_plasma_frequency_eV": 3.79, "resistivity_times_mean_free_path_along_best_axis_1e-16_ohm_m2": 19.3, "resistivity_times_mean_free_path_along_worst_axis_1e-16_ohm_m2": null}, "ground_state": {"method": "r²SCAN", "program": "dft", "energy_above_hull_meV_per_atom": 54, "magnetic_order": "none"}, "notes_on_the_results": {"notes": ["The plasma frequency is 3.79 eV along b, 0.35 at 13° from [10−1] and 0.24 at 9° from [101], with a root mean square of 2.20. On their own k-mesh, these sums have 0.084 states per eV and atom at the Fermi level.", "The resistivity times λ is 19.3 × 10⁻¹⁶ Ω m² along b, 2300 at 14° from [10−1] and 4600 at 8° from [101], with a harmonic mean of 57.3. A product of over 999 isn't given as a value, since it is only rough, and the k-mesh's noise can make it far too low.", "Its free electrons move almost only along one direction. Such a metal often opens a gap by a Peierls distortion, which needs a larger cell or less symmetry than the relaxation allows.", "The remaining notes are on the crystal's structure and ground state.", "The ground state's Fermi level lies about 0.7 eV below a gap of about 3.7 eV, with 1 hole between them for every 11 atoms."]}, "run_times": {"this_property": ["r²SCAN single point with band energies, 5 runs (11 atoms, 288 k-points): from 8 s (bands at 137 k-points) to 19 s (bands at 320 k-points) on 16 vCPUs (Intel Xeon), summing to 65 s.", "BoltzTraP2, band interpolation and Boltzmann transport, 3 runs (11 atoms, 1 band): from 3 s (137 irreducible k-points) to 6 s (974 irreducible k-points) on 4 vCPUs (AMD EPYC), summing to 12 s.", "Together these used 18 vCPU-minutes."]}}